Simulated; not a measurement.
{"material": "amorphous Si₃N₄", "defect": "interstitial B", "method": "These results are calculated by density functional theory, in the hybrid HSE06 unless a key names another functional. The film is modelled by 6 periodic cells, with no surface, which were chosen from 32 for a low energy, a wide gap and few dangling bonds. First learned NEP potentials quenched them from the melt at about 20 K/ps and a chosen density, with springs against gas molecules, and the learned PET-MAD-S 1.6 annealed those. r²SCAN then aged each by keeping whichever of over 100 local disturbances lowered it, and r²SCAN+rVV10 relaxed it to zero stress. Plain r²SCAN then relaxed its atoms once more. Each site is a random hollow of a cell. The film only relaxes about the defect, and isn't melted or annealed with it, so an impurity that was there during growth may be bonded otherwise. The search can move the defect by a bond or more, and to another place at each charge. Our plane-wave PAW DFT code relaxed each charge at fixed volume and spin, first in r²SCAN (500 eV) from distorted starts and from the neighbouring charges' structures, and then in HSE06 (450 eV) from the best of those, at Γ. Spin–orbit coupling and zero-point motion are left out. Charged cells have Kumagai and Oba's correction, and vertical levels that of Gake et al., both in our own code, with the film's dielectric constants from perturbation theory in r²SCAN, at Γ in one to three of its cells.", "known_error": "In our tests, mostly on vacancies, H and main-group guests in oxides and nitrides, a site's thermodynamic level in HSE06 moved by 0.05 eV in VASP at the same structures (root mean square), by 0.2 in a cell four times as large, and by 0.2 with 60% more starts, which moved a mean of six sites by 0.1. Most hardly moved, and a few by 1 eV or more. Those starts moved HSE06's vertical levels by 0.4 eV, and formation energies in both HSE06 and r²SCAN by 0.2, apart from two sites in Si₃N₄. Where we compared them, HSE06's gaps of such cells lay from about 1.5 eV under measured ones (SiO₂ and AlN) to about 1 over (Nb₂O₅), so whether a level near an edge is in a real film's gap isn't settled.", "check_against_measurements": "We found no measured level of an identified defect in an amorphous nitride. In HSE06, eleven vertical levels in amorphous oxides were 0.9 eV from measured absorption, photoemission and detrapping energies (root mean square), which misses our bar of 0.6, though an absorption also has the attraction that these leave out. The error in a change was 1.2 eV, against 2.1 for predicting none. HSE06's thermodynamic levels in two silicate glasses failed against redox potentials in melts: under 80% of pairs were in order, and changes were worse than predicting none. A melt compensates each charge and these cells don't, and the errors follow the defect's charge, by about 1 eV for each unit.", "definitions": "A level is the Fermi level at which two relaxed charges are equal in energy, whatever barrier lies between them. A vertical level keeps the atoms of its first charge, and has no attraction between electron and hole. Each method's edges are its own highest filled and lowest empty levels of the same cell with nothing added. They can be tail states, and they and the film's own traps can lie on the miscoordinated atoms that a fast quench leaves. U is the level at which a charge gains an electron less that at which it loses one. It is given only at sites where every carrier is on or beside the defect, and the spin on the B changes in both steps with no bond between anions made or broken, so its mean needn't be the difference of the mean levels. A carrier counts as spread if under about half of it lies in a sphere of 15 atoms' volume. So small a cell can't hold a shallow, hydrogen-like state. A state with no unpaired electron is spin-restricted. Each method has its own state of each charge, which is the lowest that it found, except that one with a spread carrier has to be 0.7 eV lower to count, and one with a carrier trapped elsewhere 0.5 eV. Charges that weren't tried can be lower, as the film itself can trap further carriers. A bond is any contact within 0.45 Å of the covalent radii's sum that no third atom bridges at over 80°. Formation energies have the Fermi level at the method's own valence edge, and exchange atoms with α-rhombohedral B. They leave out what the glass itself gained, where undoing the defect shows a gain. If the B held all the change, its formal valence would be the charge. An atom's spin or share is that in its Voronoi cell.", "charges_tried": ["+3", "+2", "+1"], "site": "6 of 6", "place_angstrom": [0.35, 0.47, 4.49], "the_host_cells_atoms_by_number_of_bonds_in_r2scan": {"N": {"2": 1, "3": 60, "4": 3}, "Si": {"4": 46, "5": 2}}, "structure_before_relaxing_made_from_the_r2scan_host": {"lattice_angstrom": [[10.866, -0.088, 0.295], [-0.088, 10.494, 0.04], [0.295, 0.04, 10.724]], "positions_angstrom": {"N1": [0.56, 8.47, 8.02], "N2": [6.77, 1.31, 4.65], "N3": [5.46, 4.02, 6.15], "N4": [11.08, 0.32, 6.67], "N5": [6.6, 5.44, 7.87], "N6": [0.58, 2.93, 6.94], "N7": [1.44, 10.17, 0.39], "N8": [7.88, 6.0, 10.3], "N9": [8.5, 2.17, 2.71], "N10": [9.16, 0.1, 4.57], "N11": [7.4, 5.54, 5.11], "N12": [8.8, 4.0, 6.97], "N13": [10.14, 1.67, 0.5], "N14": [2.56, 9.46, 6.2], "N15": [0.53, 8.18, 5.36], "N16": [10.78, 8.97, 2.85], "N17": [2.85, 3.93, 5.92], "N18": [7.27, 5.29, 2.46], "N19": [3.77, 9.6, 8.88], "N20": [6.74, 8.08, 8.52], "N21": [9.9, 2.83, 4.82], "N22": [2.49, 5.02, 10.79], "N23": [3.82, 8.86, 0.98], "N24": [2.73, 0.16, 2.77], "N25": [8.17, 10.1, 2.03], "N26": [4.64, 6.51, 2.17], "N27": [5.17, 9.72, 3.69], "N28": [9.37, 2.07, 8.68], "N29": [5.74, 4.02, 1.01], "N30": [5.74, 1.39, 2.04], "N31": [5.2, 10.49, 7.02], "N32": [3.22, 2.82, 1.86], "N33": [2.08, 2.42, 10.16], "N34": [2.97, 1.57, 7.5], "N35": [4.16, 4.04, 8.75], "N36": [0.48, 3.46, 2.01], "N37": [10.99, 0.88, 2.86], "N38": [0.36, 0.39, 8.91], "N39": [8.87, 3.8, 0.54], "N40": [10.94, 6.4, 10.22], "N41": [3.0, 8.14, 3.52], "N42": [2.31, 6.0, 8.01], "N43": [2.71, 6.46, 5.18], "N44": [4.73, 4.79, 3.91], "N45": [5.19, 7.09, 4.96], "N46": [8.89, 6.88, 6.83], "N47": [2.33, 7.55, 10.11], "N48": [9.02, 7.32, 1.6], "N49": [9.65, 6.61, 4.09], "N50": [7.03, 9.1, 5.88], "N51": [7.68, 1.71, 10.8], "N52": [6.64, 2.66, 8.36], "N53": [9.05, 9.47, 7.54], "N54": [0.88, 6.53, 1.98], "N55": [0.31, 5.39, 5.89], "N56": [9.08, 8.6, 9.98], "N57": [6.46, 8.27, 0.68], "N58": [6.57, 10.36, 9.38], "N59": [4.82, 1.87, 10.21], "N60": [4.96, 6.52, 9.99], "N61": [7.26, 7.85, 3.43], "N62": [4.25, 1.96, 4.33], "N63": [1.7, 2.18, 4.42], "N64": [8.2, 1.24, 6.52], "Si65": [0.89, 9.34, 6.56], "Si66": [2.95, 9.13, 10.43], "Si67": [10.32, 6.74, 5.67], "Si68": [1.88, 3.47, 0.88], "Si69": [6.73, 0.32, 6.06], "Si70": [2.07, 5.41, 6.33], "Si71": [3.76, 9.37, 2.68], "Si72": [5.75, 5.49, 5.22], "Si73": [10.85, 1.45, 8.01], "Si74": [4.27, 3.53, 5.05], "Si75": [6.41, 1.53, 9.67], "Si76": [9.79, 2.87, 1.7], "Si77": [5.62, 3.99, 7.84], "Si78": [1.17, 6.35, 0.41], "Si79": [3.48, 2.45, 9.13], "Si80": [1.11, 10.22, 2.11], "Si81": [9.62, 10.22, 3.07], "Si82": [3.46, 5.54, 9.41], "Si83": [9.39, 6.96, 10.65], "Si84": [1.24, 7.14, 8.8], "Si85": [5.44, 9.52, 8.44], "Si86": [6.53, 6.42, 9.26], "Si87": [8.01, 6.3, 3.68], "Si88": [8.48, 1.75, 4.43], "Si89": [5.54, 5.07, 2.37], "Si90": [2.92, 1.78, 3.28], "Si91": [7.44, 4.7, 0.83], "Si92": [7.69, 8.43, 1.91], "Si93": [6.12, 8.46, 4.52], "Si94": [4.84, 7.47, 0.77], "Si95": [11.19, 2.34, 3.77], "Si96": [7.95, 5.44, 6.74], "Si97": [9.18, 2.37, 10.31], "Si98": [10.43, 7.3, 2.68], "Si99": [4.79, 2.54, 1.08], "Si100": [10.35, 3.78, 6.24], "Si101": [3.87, 6.66, 3.83], "Si102": [8.17, 2.56, 7.61], "Si103": [7.41, 8.99, 9.97], "Si104": [7.93, 8.29, 7.11], "Si105": [7.45, 1.14, 1.7], "Si106": [10.16, 9.35, 8.9], "Si107": [2.25, 8.09, 5.03], "Si108": [3.48, 10.44, 7.3], "Si109": [5.49, 0.96, 3.66], "Si110": [2.04, 2.47, 6.17], "Si111": [0.99, 1.05, 10.33], "Si112": [9.46, 0.06, 6.2], "B113": [0.35, 0.47, 4.49]}}, "gap_in_hse06_ev": 3.91, "gap_in_r2scan_ev": 3.02, "levels": [{"charges": "+3/+2", "above_valence_edge_in_hse06_ev": 0.34, "below_conduction_edge_in_hse06_ev": 3.57, "above_valence_edge_in_r2scan_ev": -0.28}, {"charges": "+2/+1", "above_valence_edge_in_hse06_ev": 0.55, "below_conduction_edge_in_hse06_ev": 3.36, "above_valence_edge_in_r2scan_ev": 0.04}], "vertical_levels": [{"from_charge": "+2", "to_charge": "+3", "above_valence_edge_in_hse06_ev": -1.07, "below_conduction_edge_in_hse06_ev": 4.98, "notes_on_hse06": ["Here it lies within the valence band."]}, {"from_charge": "+2", "to_charge": "+1", "above_valence_edge_in_hse06_ev": 1.63, "below_conduction_edge_in_hse06_ev": 2.28}, {"from_charge": "+1", "to_charge": "+2", "above_valence_edge_in_hse06_ev": -0.4, "below_conduction_edge_in_hse06_ev": 4.31, "notes_on_hse06": ["Here it lies within the valence band."]}], "u_by_charge_in_hse06_ev": {"+2": 0.21}, "states_in_hse06": [{"charge": "+3", "unpaired_electrons": 0, "lowest_of_the_charges_tried_at_fermi_levels": "below 0.34 eV", "formation_energy_in_r2scan_ev": -0.07, "correction_included_in_hse06_ev": 1.92, "bonds_of_the_added_B": "N at 1.43, N at 1.51, N at 1.52 Å", "unpaired_electrons_tried_in_either_method": [0, 2], "starts": {"HSE06": 1, "r²SCAN": 17}, "largest_force_ev_per_angstrom": 0.04, "relaxed_positions_of_atoms_that_moved_over_0.15_angstrom": {"N1": [0.64, 8.41, 7.86], "N4": [11.07, 0.33, 6.47], "N6": [0.63, 2.93, 7.1], "N14": [2.34, 10.3, 6.11], "N15": [0.61, 8.02, 5.14], "N22": [2.49, 5.09, 10.93], "N33": [2.11, 2.46, 10.3], "N34": [3.2, 1.77, 7.87], "N40": [11.0, 6.51, 10.33], "N43": [2.46, 6.1, 4.58], "N54": [0.9, 6.79, 2.15], "N59": [4.88, 1.88, 10.36], "N63": [1.61, 1.81, 4.43], "Si65": [1.03, 9.16, 6.36], "Si70": [2.01, 5.49, 6.12], "Si79": [3.6, 2.53, 9.43], "Si82": [3.47, 5.66, 9.5], "Si98": [10.24, 7.41, 2.68], "Si107": [1.61, 7.34, 3.76], "Si108": [3.49, 10.66, 7.37], "Si110": [2.29, 2.93, 7.05], "B113": [1.48, 0.8, 5.44]}}, {"charge": "+2", "unpaired_electrons": 1, "carriers": "on or beside the defect", "lowest_of_the_charges_tried_at_fermi_levels": "above 0.34 eV and below 0.55 eV", "formation_energy_in_r2scan_ev": -0.35, "correction_included_in_hse06_ev": 0.86, "bonds_of_the_added_B": "N at 1.50, N at 1.56, N at 1.57, Si at 2.13 Å", "atoms_with_most_spin": [{"atom": "B113", "spin": 0.25}, {"atom": "Si110", "spin": 0.22, "from_the_added_atom_angstrom": 2.1, "bonds": "N at 1.66, N at 1.71, N at 1.73, B at 2.13 Å"}, {"atom": "N63", "spin": 0.2, "from_the_added_atom_angstrom": 1.5, "bonds": "B at 1.50, Si at 1.71, Si at 1.73 Å"}], "unpaired_electrons_tried_in_either_method": [1], "starts": {"HSE06": 1, "r²SCAN": 20}, "largest_force_ev_per_angstrom": 0.037, "relaxed_positions_of_atoms_that_moved_over_0.15_angstrom": {"N1": [0.65, 8.41, 7.85], "N4": [11.1, 0.32, 6.49], "N6": [0.56, 2.95, 7.12], "N14": [2.41, 10.23, 6.12], "N15": [0.6, 8.02, 5.14], "N22": [2.5, 5.1, 10.93], "N34": [3.19, 1.75, 7.86], "N35": [4.19, 4.13, 8.9], "N40": [11.01, 6.51, 10.33], "N43": [2.47, 6.09, 4.63], "N54": [0.9, 6.78, 2.16], "N63": [1.61, 1.82, 4.37], "Si65": [1.06, 9.17, 6.34], "Si70": [2.02, 5.42, 6.16], "Si79": [3.57, 2.55, 9.37], "Si98": [10.24, 7.41, 2.69], "Si107": [1.62, 7.31, 3.8], "Si108": [3.51, 10.64, 7.4], "Si110": [2.18, 2.58, 6.73], "B113": [1.58, 0.9, 5.56]}}, {"charge": "+1", "unpaired_electrons": 0, "carriers": "on or beside the defect", "lowest_of_the_charges_tried_at_fermi_levels": "above 0.55 eV", "formation_energy_in_r2scan_ev": -0.31, "correction_included_in_hse06_ev": 0.22, "bonds_of_the_added_B": "N at 1.60, N at 1.61, N at 1.63, Si at 1.93 Å", "unpaired_electrons_tried_in_either_method": [0, 2], "starts": {"HSE06": 1, "r²SCAN": 30}, "largest_force_ev_per_angstrom": 0.022, "relaxed_positions_of_atoms_that_moved_over_0.15_angstrom": {"N1": [0.65, 8.42, 7.84], "N4": [11.12, 0.33, 6.48], "N6": [0.55, 3.01, 7.18], "N14": [2.44, 10.19, 6.13], "N15": [0.59, 8.03, 5.13], "N22": [2.5, 5.11, 10.93], "N28": [9.27, 1.95, 8.66], "N34": [3.23, 1.76, 7.9], "N35": [4.2, 4.13, 8.92], "N37": [10.92, 0.92, 2.7], "N40": [11.0, 6.51, 10.33], "N43": [2.47, 6.09, 4.64], "N54": [0.9, 6.78, 2.16], "N63": [1.6, 1.88, 4.31], "Si65": [1.07, 9.2, 6.32], "Si70": [2.02, 5.4, 6.17], "Si78": [1.22, 6.46, 0.51], "Si79": [3.58, 2.55, 9.38], "Si98": [10.24, 7.41, 2.69], "Si106": [10.25, 9.32, 8.79], "Si107": [1.61, 7.31, 3.81], "Si108": [3.51, 10.65, 7.41], "Si110": [2.16, 2.51, 6.73], "B113": [1.65, 1.0, 5.64]}}]}